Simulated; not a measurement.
{"formula": "Y2Rh5SnSi2", "space_group": "P4/mbm", "property": "plasma frequency and Fermi velocity", "method": {"name": "r²SCAN", "program": "The DFT code and BoltzTraP2 26.3.1", "known_error": "In our tests on 28 metals, its plasma frequencies missed the measured ones by 13% in the median and were mostly too high, most of all in the magnets Fe and FeSn, at 1.7 and 2.6 times the measured."}, "notes": ["BoltzTraP2 interpolated the bands from 175 irreducible k-points. The sums over the Fermi surface are at 300 K, without spin–orbit coupling. The plasma frequency is Drude's, unscreened. All electrons are taken to have one mean free path λ, which isn't calculated. Correlations that make electrons heavier are left out."], "structure": {"cell": {"a": 9.745, "c": 3.51}, "sites": [["Y", "4g", 0.1764, 0.6764, 0], ["Rh", "2c", 0, 0.5, 0.5], ["Rh", "8j", 0.0695, 0.218, 0.5], ["Sn", "2a", 0, 0, 0], ["Si", "4g", 0.3792, 0.8792, 0]], "relaxed_in": "r²SCAN", "starting_structure": "a calculated one from the Alexandria database"}, "values": {"plasma_frequency_eV": 3.69, "rms_fermi_velocity_1e5_m_per_s": 4.47, "resistivity_times_mean_free_path_1e-16_ohm_m2": 17.6, "lowest_plasma_frequency_eV": 2.5, "highest_plasma_frequency_eV": 5.34, "resistivity_times_mean_free_path_along_best_axis_1e-16_ohm_m2": 9.43, "resistivity_times_mean_free_path_along_worst_axis_1e-16_ohm_m2": 31.2}, "ground_state": {"method": "r²SCAN", "program": "dft", "energy_above_hull_meV_per_atom": 32, "magnetic_order": "none"}, "notes_on_the_results": {"notes": ["The plasma frequency is 2.50 eV in the ab plane and 5.34 along c, with a root mean square of 3.69. On their own k-mesh, these sums have 0.44 states per eV and atom at the Fermi level.", "The resistivity times λ is 31.2 × 10⁻¹⁶ Ω m² in the ab plane and 9.43 along c, with a harmonic mean of 17.6."]}, "run_times": {"this_property": ["r²SCAN single point with band energies, 5 runs (20 atoms, 126 k-points): from 15 s (bands at 36 k-points) to 62 s (bands at 175 k-points) on 16 vCPUs (Intel Xeon), summing to 2.9 min.", "BoltzTraP2, band interpolation and Boltzmann transport, 3 runs (20 atoms, 11 bands): from 3 s (78 irreducible k-points) to 5 s (175 irreducible k-points) on 4 vCPUs (AMD EPYC), summing to 12 s.", "Together these used 47 vCPU-minutes."]}}